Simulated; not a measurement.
{"material": "amorphous Al₀.₅Ta₀.₅O₁.₄₅N₀.₃₆ on 4H-SiC", "family": "amorphous insulators on GaN and silicon carbide", "design": {"channel": "4H-SiC", "host": "Ta", "guest": "Al", "share": 0.5, "nitrogen": 0.2}, "what": "one periodic stack of amorphous Al₀.₅Ta₀.₅O₁.₄₅N₀.₃₆ and 4H-SiC(0001), with two interfaces", "formula": "Al19Ta19C120H24N16O64Si120", "method": "Quenched from the melt with the learned potential PET-MAD, and partly relaxed in r²SCAN with the channel's inner planes held. The barriers use this stack's line-up, HSE06 edges for the channel, and dielectric-dependent PBE0 edges for the vibrating glass. The channel is two mirrored halves, whose backs are capped with hydrogen and face each other across a gap.", "check_against_measurements": {"summary": "Barriers for holes were compared with 18 photoemission values from three groups, mostly of simple oxides on GaN. A change of insulator within one group's values was 0.63 eV off, against 1.03 eV for predicting no change, but among the metal oxides alone it was hardly better than predicting no change. Barriers for electrons failed the same check (1.6 eV off, no better than no change), and oxynitrides, the interface's own dipole and the other properties are unchecked.", "properties": {"barrier for holes": {"bar": "missed, with an error in a change of 0.63 eV, where 0.5 was allowed and predicting no change gives 1.03", "least_change_taken_as_resolved": "0.65 eV"}}, "failed": {"barrier for electrons": "an error in a change of 1.63 eV, against a bar of 0.50 and 1.60 for predicting no change"}}, "known_limit": "Against 12 measured cases on GaN and SiC, ten of this method's conduction edges were within about 0.8 eV, as often high as low. MgO's was about 3 eV too low, and that of an oxide of Al and Ti 1.5 eV too high. So a change in the barrier for electrons between insulators was no better than predicting none.", "caveats": ["By our own rule, a cell is partly crystallised if its cations' strongest Bragg peak is over half a perfect crystal's. Glassy ones have 0.15 to 0.4 of it, and some lie between.", "The hybrid's gaps of these glasses can miss those of real films by about 2 eV either way. Silica's is 9.9 eV against a measured 8.9 (Afanas'ev and Stesmans, 2000), and MgO's barriers on GaN are 2.3 eV for holes and 0.1 for electrons, against a measured 1.2 and 2.8 (Supardan and colleagues, 2019)."], "against_photoemission": "This very pair wasn't compared. In the check's Al₂O₃ on 4H-SiC, the insulator's conduction edge over the channel's valence edge is 0.82 eV below one group's measured value, and the barrier for holes is 0.71 eV above one group's measured value. In the check's Al₂Hf₂O₇ on 4H-SiC, the insulator's conduction edge over the channel's valence edge is 0.24 eV below one group's measured value, and the barrier for holes is 1.01 eV above one group's measured value. Nitrogen moves the valence edge, and this design may miss by another amount.", "quench_ps": 14.1, "partly_crystallised": false, "strongest_bragg_peak_of_the_cations": 0.239, "barriers_ev": {"electrons": 0.095, "holes": 1.537}, "r2scan_gap_at_one_k_point_ev": 1.738, "largest_force_left_ev_angstrom": 0.052, "structure_from_learned_potential": {"lattice_angstrom": [[9.228, 5.328, 0.0], [-9.228, 5.328, 0.0], [0.0, 0.0, 45.234]], "sites_fractional": [["Si", 0.0019, 0.5055, 0.6053], ["Si", 0.1723, 0.8383, 0.606], ["Si", 0.0024, 0.0016, 0.6044], ["Si", 0.1688, 0.3392, 0.6053], ["Si", 0.3342, 0.668, 0.6056], ["Si", 0.3405, 0.17, 0.6066], ["Si", 0.4965, 0.4986, 0.6062], ["Si", 0.6664, 0.8412, 0.6085], ["Si", 0.5021, 0.0043, 0.6064], ["Si", 0.67, 0.337, 0.6062], ["Si", 0.8344, 0.6693, 0.6055], ["Si", 0.8403, 0.1723, 0.6063], ["C", 0.1692, 0.6701, 0.5919], ["C", 0.3371, 0.0037, 0.5915], ["C", 0.1704, 0.1701, 0.5933], ["C", 0.3342, 0.5024, 0.5912], ["C", 0.5012, 0.8369, 0.5928], ["C", 0.5035, 0.3373, 0.5917], ["C", 0.6657, 0.6711, 0.5943], ["C", 0.8345, 0.0025, 0.5926], ["C", 0.6716, 0.1693, 0.5927], ["C", 0.8345, 0.5038, 0.5919], ["C", 0.0023, 0.8352, 0.592], ["C", 0.0019, 0.337, 0.5915], ["Si", 0.1673, 0.6673, 0.5503], ["Si", 0.3342, 0.0006, 0.5502], ["Si", 0.1677, 0.1674, 0.5506], ["Si", 0.3334, 0.5003, 0.5499], ["Si", 0.5004, 0.8341, 0.5506], ["Si", 0.5005, 0.3339, 0.5503], ["Si", 0.666, 0.6675, 0.551], ["Si", 0.8327, 0.0002, 0.5504], ["Si", 0.6675, 0.167, 0.5506], ["Si", 0.8331, 0.5005, 0.5502], ["Si", 0.0004, 0.8334, 0.5501], ["Si", 0.9999, 0.3337, 0.55], ["C", 0.1667, 0.5, 0.5364], ["C", 0.3333, 0.8333, 0.5364], ["C", 0.1667, 1.0, 0.5364], ["C", 0.3333, 0.3333, 0.5364], ["C", 0.5, 0.6667, 0.5364], ["C", 0.5, 0.1667, 0.5364], ["C", 0.6667, 0.5, 0.5364], ["C", 0.8333, 0.8333, 0.5364], ["C", 0.6667, 1.0, 0.5364], ["C", 0.8333, 0.3333, 0.5364], ["C", 0.0, 0.6667, 0.5364], ["C", 0.0, 0.1667, 0.5364], ["Si", 0.1667, 0.5, 0.4945], ["Si", 0.3333, 0.8333, 0.4945], ["Si", 0.1667, 1.0, 0.4945], ["Si", 0.3333, 0.3333, 0.4945], ["Si", 0.5, 0.6667, 0.4945], ["Si", 0.5, 0.1667, 0.4945], ["Si", 0.6667, 0.5, 0.4945], ["Si", 0.8333, 0.8333, 0.4945], ["Si", 0.6667, 1.0, 0.4945], ["Si", 0.8333, 0.3333, 0.4945], ["Si", 0.0, 0.6667, 0.4945], ["Si", 0.0, 0.1667, 0.4945], ["C", 0.1667, 0.6667, 0.4806], ["C", 0.3333, 0.0, 0.4806], ["C", 0.1667, 0.1667, 0.4806], ["C", 0.3333, 0.5, 0.4806], ["C", 0.5, 0.8333, 0.4806], ["C", 0.5, 0.3333, 0.4806], ["C", 0.6667, 0.6667, 0.4806], ["C", 0.8333, 0.0, 0.4806], ["C", 0.6667, 0.1667, 0.4806], ["C", 0.8333, 0.5, 0.4806], ["C", 0.0, 0.8333, 0.4806], ["C", 0.0, 0.3333, 0.4806], ["Si", 0.1667, 0.6667, 0.4388], ["Si", 0.3333, 0.0, 0.4388], ["Si", 0.1667, 0.1667, 0.4388], ["Si", 0.3333, 0.5, 0.4388], ["Si", 0.5, 0.8333, 0.4388], ["Si", 0.5, 0.3333, 0.4388], ["Si", 0.6667, 0.6667, 0.4388], ["Si", 0.8333, 0.0, 0.4388], ["Si", 0.6667, 0.1667, 0.4388], ["Si", 0.8333, 0.5, 0.4388], ["Si", 0.0, 0.8333, 0.4388], ["Si", 0.0, 0.3333, 0.4388], ["C", 1.0, 0.5, 0.425], ["C", 0.1667, 0.8333, 0.425], ["C", 0.0, 0.0, 0.425], ["C", 0.1667, 0.3333, 0.425], ["C", 0.3333, 0.6667, 0.425], ["C", 0.3333, 0.1667, 0.425], ["C", 0.5, 0.5, 0.425], ["C", 0.6667, 0.8333, 0.425], ["C", 0.5, 1.0, 0.425], ["C", 0.6667, 0.3333, 0.425], ["C", 0.8333, 0.6667, 0.425], ["C", 0.8333, 0.1667, 0.425], ["Si", 1.0, 0.5, 0.3832], ["Si", 0.1667, 0.8333, 0.3832], ["Si", 0.0, 0.0, 0.3832], ["Si", 0.1667, 0.3333, 0.3832], ["Si", 0.3333, 0.6667, 0.3832], ["Si", 0.3333, 0.1667, 0.3832], ["Si", 0.5, 0.5, 0.3832], ["Si", 0.6667, 0.8333, 0.3832], ["Si", 0.5, 1.0, 0.3832], ["Si", 0.6667, 0.3333, 0.3832], ["Si", 0.8333, 0.6667, 0.3832], ["Si", 0.8333, 0.1667, 0.3832], ["C", 0.1667, 0.6667, 0.3692], ["C", 0.3333, 0.0, 0.3692], ["C", 0.1667, 0.1667, 0.3692], ["C", 0.3333, 0.5, 0.3692], ["C", 0.5, 0.8333, 0.3692], ["C", 0.5, 0.3333, 0.3692], ["C", 0.6667, 0.6667, 0.3692], ["C", 0.8333, 0.0, 0.3692], ["C", 0.6667, 0.1667, 0.3692], ["C", 0.8333, 0.5, 0.3692], ["C", 0.0, 0.8333, 0.3692], ["C", 0.0, 0.3333, 0.3692], ["H", 0.1667, 0.6667, 0.3456], ["H", 0.3333, 0.0, 0.3456], ["H", 0.1667, 0.1667, 0.3456], ["H", 0.3333, 0.5, 0.3456], ["H", 0.5, 0.8333, 0.3456], ["H", 0.5, 0.3333, 0.3456], ["H", 0.6667, 0.6667, 0.3456], ["H", 0.8333, 0.0, 0.3456], ["H", 0.6667, 0.1667, 0.3456], ["H", 0.8333, 0.5, 0.3456], ["H", 0.0, 0.8333, 0.3456], ["H", 0.0, 0.3333, 0.3456], ["Si", 0.9991, 0.4995, 0.0007], ["Si", 0.1635, 0.836, 0.0003], ["Si", 0.9956, 0.0008, 0.0006], ["Si", 0.1658, 0.3349, 0.9995], ["Si", 0.3344, 0.6689, 0.0], ["Si", 0.3316, 0.1677, 0.9993], ["Si", 0.4986, 0.5003, 0.9993], ["Si", 0.6646, 0.8369, 0.9989], ["Si", 0.4976, 0.9976, 0.995], ["Si", 0.6649, 0.3326, 0.9999], ["Si", 0.834, 0.6667, 0.9999], ["Si", 0.8325, 0.1682, 0.0017], ["C", 0.1643, 0.668, 0.0133], ["C", 0.3338, 0.0006, 0.0126], ["C", 0.1646, 0.1673, 0.0137], ["C", 0.3332, 0.5008, 0.0141], ["C", 0.4994, 0.8359, 0.0132], ["C", 0.4993, 0.3342, 0.0136], ["C", 0.6661, 0.6681, 0.0122], ["C", 0.8311, 0.0015, 0.0146], ["C", 0.6628, 0.1643, 0.0131], ["C", 0.8328, 0.5001, 0.0139], ["C", 0.9978, 0.8344, 0.0144], ["C", 0.0001, 0.3348, 0.0144], ["Si", 0.1662, 0.667, 0.0555], ["Si", 0.3342, 0.0002, 0.0548], ["Si", 0.1665, 0.1669, 0.0554], ["Si", 0.3336, 0.5001, 0.0555], ["Si", 0.5001, 0.8346, 0.0549], ["Si", 0.4997, 0.3333, 0.0554], ["Si", 0.6663, 0.6669, 0.055], ["Si", 0.8327, 0.0002, 0.0559], ["Si", 0.6648, 0.1651, 0.0551], ["Si", 0.8334, 0.5, 0.0557], ["Si", 0.9998, 0.8337, 0.0558], ["Si", 0.0003, 0.3337, 0.056], ["C", 0.1667, 0.5, 0.0695], ["C", 0.3333, 0.8333, 0.0695], ["C", 0.1667, 1.0, 0.0695], ["C", 0.3333, 0.3333, 0.0695], ["C", 0.5, 0.6667, 0.0695], ["C", 0.5, 0.1667, 0.0695], ["C", 0.6667, 0.5, 0.0695], ["C", 0.8333, 0.8333, 0.0695], ["C", 0.6667, 1.0, 0.0695], ["C", 0.8333, 0.3333, 0.0695], ["C", 0.0, 0.6667, 0.0695], ["C", 0.0, 0.1667, 0.0695], ["Si", 0.1667, 0.5, 0.1113], ["Si", 0.3333, 0.8333, 0.1113], ["Si", 0.1667, 1.0, 0.1113], ["Si", 0.3333, 0.3333, 0.1113], ["Si", 0.5, 0.6667, 0.1113], ["Si", 0.5, 0.1667, 0.1113], ["Si", 0.6667, 0.5, 0.1113], ["Si", 0.8333, 0.8333, 0.1113], ["Si", 0.6667, 1.0, 0.1113], ["Si", 0.8333, 0.3333, 0.1113], ["Si", 0.0, 0.6667, 0.1113], ["Si", 0.0, 0.1667, 0.1113], ["C", 0.1667, 0.6667, 0.1253], ["C", 0.3333, 0.0, 0.1253], ["C", 0.1667, 0.1667, 0.1253], ["C", 0.3333, 0.5, 0.1253], ["C", 0.5, 0.8333, 0.1253], ["C", 0.5, 0.3333, 0.1253], ["C", 0.6667, 0.6667, 0.1253], ["C", 0.8333, 0.0, 0.1253], ["C", 0.6667, 0.1667, 0.1253], ["C", 0.8333, 0.5, 0.1253], ["C", 0.0, 0.8333, 0.1253], ["C", 0.0, 0.3333, 0.1253], ["Si", 0.1667, 0.6667, 0.167], ["Si", 0.3333, 0.0, 0.167], ["Si", 0.1667, 0.1667, 0.167], ["Si", 0.3333, 0.5, 0.167], ["Si", 0.5, 0.8333, 0.167], ["Si", 0.5, 0.3333, 0.167], ["Si", 0.6667, 0.6667, 0.167], ["Si", 0.8333, 0.0, 0.167], ["Si", 0.6667, 0.1667, 0.167], ["Si", 0.8333, 0.5, 0.167], ["Si", 0.0, 0.8333, 0.167], ["Si", 0.0, 0.3333, 0.167], ["C", 1.0, 0.5, 0.1808], ["C", 0.1667, 0.8333, 0.1808], ["C", 0.0, 0.0, 0.1808], ["C", 0.1667, 0.3333, 0.1808], ["C", 0.3333, 0.6667, 0.1808], ["C", 0.3333, 0.1667, 0.1808], ["C", 0.5, 0.5, 0.1808], ["C", 0.6667, 0.8333, 0.1808], ["C", 0.5, 1.0, 0.1808], ["C", 0.6667, 0.3333, 0.1808], ["C", 0.8333, 0.6667, 0.1808], ["C", 0.8333, 0.1667, 0.1808], ["Si", 1.0, 0.5, 0.2227], ["Si", 0.1667, 0.8333, 0.2227], ["Si", 0.0, 0.0, 0.2227], ["Si", 0.1667, 0.3333, 0.2227], ["Si", 0.3333, 0.6667, 0.2227], ["Si", 0.3333, 0.1667, 0.2227], ["Si", 0.5, 0.5, 0.2227], ["Si", 0.6667, 0.8333, 0.2227], ["Si", 0.5, 1.0, 0.2227], ["Si", 0.6667, 0.3333, 0.2227], ["Si", 0.8333, 0.6667, 0.2227], ["Si", 0.8333, 0.1667, 0.2227], ["C", 0.1667, 0.6667, 0.2366], ["C", 0.3333, 0.0, 0.2366], ["C", 0.1667, 0.1667, 0.2366], ["C", 0.3333, 0.5, 0.2366], ["C", 0.5, 0.8333, 0.2366], ["C", 0.5, 0.3333, 0.2366], ["C", 0.6667, 0.6667, 0.2366], ["C", 0.8333, 0.0, 0.2366], ["C", 0.6667, 0.1667, 0.2366], ["C", 0.8333, 0.5, 0.2366], ["C", 0.0, 0.8333, 0.2366], ["C", 0.0, 0.3333, 0.2366], ["H", 0.1667, 0.6667, 0.2602], ["H", 0.3333, 0.0, 0.2602], ["H", 0.1667, 0.1667, 0.2602], ["H", 0.3333, 0.5, 0.2602], ["H", 0.5, 0.8333, 0.2602], ["H", 0.5, 0.3333, 0.2602], ["H", 0.6667, 0.6667, 0.2602], ["H", 0.8333, 0.0, 0.2602], ["H", 0.6667, 0.1667, 0.2602], ["H", 0.8333, 0.5, 0.2602], ["H", 0.0, 0.8333, 0.2602], ["H", 0.0, 0.3333, 0.2602], ["Al", 0.8351, 0.4822, 0.884], ["O", 0.7073, 0.2186, 0.7529], ["Ta", 0.7323, 0.3406, 0.7188], ["Ta", 0.8742, 0.9478, 0.7359], ["O", 0.1902, 0.1843, 0.8513], ["O", 0.9191, 0.6744, 0.8939], ["Al", 0.9979, 0.3661, 0.6615], ["Al", 0.0977, 0.6929, 0.8798], ["Al", 0.0926, 0.8557, 0.8281], ["O", 0.0318, 0.3541, 0.7525], ["O", 0.0085, 0.2617, 0.8887], ["O", 0.048, 0.7362, 0.6932], ["O", 0.345, 0.6663, 0.6418], ["N", 0.8681, 0.3274, 0.6958], ["O", 0.3097, 0.1862, 0.7623], ["N", 0.9693, 0.9878, 0.9626], ["Ta", 0.5962, 0.2039, 0.8388], ["O", 0.5561, 0.3963, 0.7495], ["O", 0.3413, 0.3352, 0.7003], ["O", 0.4886, 0.485, 0.9628], ["O", 0.1775, 0.8442, 0.6413], ["O", 0.6646, 0.3244, 0.6418], ["O", 0.1658, 0.3567, 0.6416], ["O", 0.6955, 0.427, 0.8569], ["O", 0.3118, 0.9815, 0.7432], ["O", 0.3794, 0.4433, 0.7945], ["O", 0.7542, 0.7541, 0.7493], ["N", 0.0856, 0.3214, 0.8266], ["Al", 0.8233, 0.3272, 0.9482], ["O", 0.9236, 0.46, 0.8035], ["O", 0.9883, 0.9958, 0.6414], ["Ta", 0.8536, 0.9959, 0.6669], ["O", 0.4509, 0.7843, 0.8302], ["Ta", 0.8529, 0.8246, 0.8704], ["O", 0.7312, 0.5253, 0.7038], ["Ta", 0.1857, 0.5375, 0.9386], ["Ta", 0.2631, 0.0777, 0.8817], ["O", 0.2076, 0.8614, 0.7964], ["Al", 0.1941, 0.9965, 0.7727], ["O", 0.1416, 0.4214, 0.6906], ["Ta", 0.9738, 0.8427, 0.9395], ["O", 0.6956, 0.5662, 0.7975], ["O", 0.8212, 0.3501, 0.9097], ["Al", 0.4437, 0.3341, 0.7835], ["N", 0.482, 0.9942, 0.9567], ["Al", 0.4876, 0.7059, 0.8602], ["N", 0.5374, 0.2138, 0.6999], ["O", 0.8444, 0.8676, 0.9117], ["O", 0.2377, 0.0352, 0.6927], ["Al", 0.8122, 0.1972, 0.8867], ["N", 0.3228, 0.6647, 0.963], ["O", 0.0805, 0.9253, 0.8643], ["Al", 0.2952, 0.7728, 0.8169], ["Al", 0.7145, 0.5795, 0.8356], ["Al", 0.9676, 0.398, 0.8349], ["N", 0.3737, 0.8512, 0.6937], ["Al", 0.4738, 0.799, 0.6668], ["O", 0.9605, 0.1232, 0.7041], ["Ta", 0.3535, 0.8352, 0.7354], ["O", 0.9928, 0.4779, 0.9629], ["O", 0.0958, 0.0089, 0.8061], ["N", 0.866, 0.058, 0.7844], ["O", 0.497, 0.878, 0.765], ["O", 0.1541, 0.8514, 0.9635], ["Al", 0.516, 0.1767, 0.6587], ["Ta", 0.7278, 0.57, 0.7581], ["Ta", 0.0348, 0.5142, 0.7689], ["O", 0.8763, 0.9962, 0.8499], ["O", 0.4, 0.1046, 0.8511], ["Ta", 0.1982, 0.3362, 0.8753], ["O", 0.4853, 0.795, 0.8935], ["O", 0.9013, 0.7274, 0.8353], ["O", 0.6141, 0.0868, 0.8093], ["O", 0.5375, 0.2884, 0.8093], ["O", 0.3306, 0.5204, 0.8536], ["Ta", 0.9973, 0.1116, 0.8186], ["O", 0.1388, 0.9733, 0.9179], ["N", 0.6676, 0.8716, 0.6479], ["O", 0.8086, 0.2539, 0.8487], ["O", 0.6144, 0.1115, 0.8796], ["O", 0.8544, 0.6739, 0.9637], ["N", 0.8465, 0.8509, 0.6953], ["O", 0.2089, 0.5966, 0.7994], ["O", 0.0485, 0.9655, 0.7486], ["Ta", 0.6862, 0.0525, 0.7724], ["O", 0.72, 0.9911, 0.7331], ["Ta", 0.3269, 0.3341, 0.9419], ["O", 0.2828, 0.474, 0.9114], ["Al", 0.2691, 0.4792, 0.815], ["O", 0.4554, 0.6456, 0.6895], ["N", 0.3644, 0.9947, 0.9044], ["Ta", 0.3355, 0.468, 0.673], ["O", 0.6717, 0.8596, 0.9633], ["O", 0.8729, 0.1826, 0.6441], ["N", 0.3269, 0.171, 0.9613], ["O", 0.7492, 0.0585, 0.9148], ["O", 0.1853, 0.6657, 0.7443], ["Al", 0.0067, 0.3014, 0.7156], ["Al", 0.3131, 0.0026, 0.9441], ["O", 0.4673, 0.4834, 0.6422], ["Ta", 0.8645, 0.6886, 0.6828], ["N", 0.8747, 0.5235, 0.7492], ["Al", 0.2187, 0.8691, 0.6782], ["O", 0.1907, 0.7786, 0.8475], ["O", 0.6832, 0.3372, 0.9643], ["O", 0.9982, 0.5009, 0.641], ["N", 0.6594, 0.6902, 0.8588], ["O", 0.3632, 0.1724, 0.642], ["N", 0.1711, 0.345, 0.9614], ["N", 0.3079, 0.261, 0.9003], ["O", 0.5036, 0.0119, 0.6431], ["Al", 0.8152, 0.005, 0.9452], ["O", 0.8351, 0.6696, 0.6421], ["Ta", 0.3582, 0.179, 0.7177], ["Ta", 0.5224, 0.9654, 0.9124], ["O", 0.9956, 0.5164, 0.8645], ["O", 0.1596, 0.6616, 0.9124], ["O", 0.8376, 0.1755, 0.9644]]}, "structure_after_r2scan": {"lattice_angstrom": [[9.228, 5.328, 0.0], [-9.228, 5.328, 0.0], [0.0, 0.0, 45.234]], "sites_fractional": [["Si", 0.0009, 0.5015, 0.6057], ["Si", 0.1714, 0.8349, 0.606], ["Si", 0.0026, 0.9984, 0.6034], ["Si", 0.1688, 0.3362, 0.6047], ["Si", 0.3334, 0.6649, 0.6056], ["Si", 0.3396, 0.1671, 0.6066], ["Si", 0.4956, 0.4948, 0.6059], ["Si", 0.6643, 0.8362, 0.6079], ["Si", 0.501, 0.0016, 0.6063], ["Si", 0.6693, 0.3341, 0.6061], ["Si", 0.8338, 0.665, 0.6046], ["Si", 0.8396, 0.1686, 0.6056], ["C", 0.168, 0.6668, 0.5921], ["C", 0.3356, 0.0007, 0.5915], ["C", 0.1702, 0.1677, 0.5929], ["C", 0.3341, 0.5002, 0.5911], ["C", 0.4999, 0.8342, 0.5927], ["C", 0.5028, 0.3343, 0.5916], ["C", 0.6649, 0.6674, 0.594], ["C", 0.8338, 0.999, 0.5922], ["C", 0.671, 0.1667, 0.5926], ["C", 0.8342, 0.5, 0.5917], ["C", 0.0019, 0.8319, 0.5917], ["C", 0.0016, 0.3344, 0.5914], ["Si", 0.167, 0.6667, 0.5504], ["Si", 0.3339, 0.0001, 0.5503], ["Si", 0.168, 0.1671, 0.5504], ["Si", 0.3333, 0.4999, 0.5499], ["Si", 0.5, 0.8336, 0.5506], ["Si", 0.5005, 0.3334, 0.5503], ["Si", 0.6657, 0.6668, 0.5508], ["Si", 0.8324, 0.9995, 0.5502], ["Si", 0.6675, 0.1666, 0.5505], ["Si", 0.8332, 0.4996, 0.5501], ["Si", 0.0006, 0.8328, 0.55], ["Si", 1.0, 0.3335, 0.5499], ["C", 0.1667, 0.5, 0.5364], ["C", 0.3333, 0.8333, 0.5364], ["C", 0.1667, 1.0, 0.5364], ["C", 0.3333, 0.3333, 0.5364], ["C", 0.5, 0.6667, 0.5364], ["C", 0.5, 0.1667, 0.5364], ["C", 0.6667, 0.5, 0.5364], ["C", 0.8333, 0.8333, 0.5364], ["C", 0.6667, 1.0, 0.5364], ["C", 0.8333, 0.3333, 0.5364], ["C", 0.0, 0.6667, 0.5364], ["C", 0.0, 0.1667, 0.5364], ["Si", 0.1667, 0.5, 0.4945], ["Si", 0.3333, 0.8333, 0.4945], ["Si", 0.1667, 1.0, 0.4945], ["Si", 0.3333, 0.3333, 0.4945], ["Si", 0.5, 0.6667, 0.4945], ["Si", 0.5, 0.1667, 0.4945], ["Si", 0.6667, 0.5, 0.4945], ["Si", 0.8333, 0.8333, 0.4945], ["Si", 0.6667, 1.0, 0.4945], ["Si", 0.8333, 0.3333, 0.4945], ["Si", 0.0, 0.6667, 0.4945], ["Si", 0.0, 0.1667, 0.4945], ["C", 0.1667, 0.6667, 0.4806], ["C", 0.3333, 0.0, 0.4806], ["C", 0.1667, 0.1667, 0.4806], ["C", 0.3333, 0.5, 0.4806], ["C", 0.5, 0.8333, 0.4806], ["C", 0.5, 0.3333, 0.4806], ["C", 0.6667, 0.6667, 0.4806], ["C", 0.8333, 0.0, 0.4806], ["C", 0.6667, 0.1667, 0.4806], ["C", 0.8333, 0.5, 0.4806], ["C", 0.0, 0.8333, 0.4806], ["C", 0.0, 0.3333, 0.4806], ["Si", 0.1667, 0.6667, 0.4388], ["Si", 0.3333, 0.0, 0.4388], ["Si", 0.1667, 0.1667, 0.4388], ["Si", 0.3333, 0.5, 0.4388], ["Si", 0.5, 0.8333, 0.4388], ["Si", 0.5, 0.3333, 0.4388], ["Si", 0.6667, 0.6667, 0.4388], ["Si", 0.8333, 0.0, 0.4388], ["Si", 0.6667, 0.1667, 0.4388], ["Si", 0.8333, 0.5, 0.4388], ["Si", 0.0, 0.8333, 0.4388], ["Si", 0.0, 0.3333, 0.4388], ["C", 1.0, 0.5, 0.425], ["C", 0.1667, 0.8333, 0.425], ["C", 0.0, 0.0, 0.425], ["C", 0.1667, 0.3333, 0.425], ["C", 0.3333, 0.6667, 0.425], ["C", 0.3333, 0.1667, 0.425], ["C", 0.5, 0.5, 0.425], ["C", 0.6667, 0.8333, 0.425], ["C", 0.5, 1.0, 0.425], ["C", 0.6667, 0.3333, 0.425], ["C", 0.8333, 0.6667, 0.425], ["C", 0.8333, 0.1667, 0.425], ["Si", 1.0, 0.5, 0.3832], ["Si", 0.1667, 0.8333, 0.3832], ["Si", 0.0, 0.0, 0.3832], ["Si", 0.1667, 0.3333, 0.3832], ["Si", 0.3333, 0.6667, 0.3832], ["Si", 0.3333, 0.1667, 0.3832], ["Si", 0.5, 0.5, 0.3832], ["Si", 0.6667, 0.8333, 0.3832], ["Si", 0.5, 1.0, 0.3832], ["Si", 0.6667, 0.3333, 0.3832], ["Si", 0.8333, 0.6667, 0.3832], ["Si", 0.8333, 0.1667, 0.3832], ["C", 0.1667, 0.6667, 0.3692], ["C", 0.3333, 0.0, 0.3692], ["C", 0.1667, 0.1667, 0.3692], ["C", 0.3333, 0.5, 0.3692], ["C", 0.5, 0.8333, 0.3692], ["C", 0.5, 0.3333, 0.3692], ["C", 0.6667, 0.6667, 0.3692], ["C", 0.8333, 0.0, 0.3692], ["C", 0.6667, 0.1667, 0.3692], ["C", 0.8333, 0.5, 0.3692], ["C", 0.0, 0.8333, 0.3692], ["C", 0.0, 0.3333, 0.3692], ["H", 0.1667, 0.6667, 0.3456], ["H", 0.3333, 0.0, 0.3456], ["H", 0.1667, 0.1667, 0.3456], ["H", 0.3333, 0.5, 0.3456], ["H", 0.5, 0.8333, 0.3456], ["H", 0.5, 0.3333, 0.3456], ["H", 0.6667, 0.6667, 0.3456], ["H", 0.8333, 0.0, 0.3456], ["H", 0.6667, 0.1667, 0.3456], ["H", 0.8333, 0.5, 0.3456], ["H", 0.0, 0.8333, 0.3456], ["H", 0.0, 0.3333, 0.3456], ["Si", 0.9983, 0.4979, 0.0009], ["Si", 0.1632, 0.8342, 0.0008], ["Si", 0.9947, 0.0003, 0.0012], ["Si", 0.1656, 0.3329, 0.9998], ["Si", 0.333, 0.6666, 0.9998], ["Si", 0.3313, 0.1657, 0.9997], ["Si", 0.498, 0.4981, 0.9996], ["Si", 0.6626, 0.8339, 0.9995], ["Si", 0.4975, 0.996, 0.9956], ["Si", 0.6645, 0.332, 0.0001], ["Si", 0.8335, 0.665, 0.0005], ["Si", 0.8314, 0.1681, 0.0024], ["C", 0.1638, 0.6665, 0.0133], ["C", 0.3333, 0.9991, 0.013], ["C", 0.1645, 0.1659, 0.0138], ["C", 0.3329, 0.4997, 0.014], ["C", 0.4977, 0.8332, 0.0133], ["C", 0.4989, 0.3327, 0.0137], ["C", 0.6656, 0.6662, 0.0125], ["C", 0.8297, 0.0006, 0.0148], ["C", 0.6622, 0.1638, 0.0134], ["C", 0.8326, 0.4989, 0.0141], ["C", 0.9975, 0.8337, 0.0146], ["C", 0.9998, 0.3336, 0.0145], ["Si", 0.166, 0.6666, 0.0555], ["Si", 0.3341, 1.0, 0.055], ["Si", 0.1664, 0.1666, 0.0555], ["Si", 0.3335, 0.4999, 0.0554], ["Si", 0.4996, 0.8338, 0.055], ["Si", 0.4997, 0.333, 0.0554], ["Si", 0.666, 0.6664, 0.0551], ["Si", 0.8324, 0.0001, 0.0561], ["Si", 0.6646, 0.165, 0.0553], ["Si", 0.8333, 0.4998, 0.0558], ["Si", 0.9997, 0.8336, 0.056], ["Si", 0.0004, 0.3335, 0.0561], ["C", 0.1667, 0.5, 0.0695], ["C", 0.3333, 0.8333, 0.0695], ["C", 0.1667, 1.0, 0.0695], ["C", 0.3333, 0.3333, 0.0695], ["C", 0.5, 0.6667, 0.0695], ["C", 0.5, 0.1667, 0.0695], ["C", 0.6667, 0.5, 0.0695], ["C", 0.8333, 0.8333, 0.0695], ["C", 0.6667, 1.0, 0.0695], ["C", 0.8333, 0.3333, 0.0695], ["C", 0.0, 0.6667, 0.0695], ["C", 0.0, 0.1667, 0.0695], ["Si", 0.1667, 0.5, 0.1113], ["Si", 0.3333, 0.8333, 0.1113], ["Si", 0.1667, 1.0, 0.1113], ["Si", 0.3333, 0.3333, 0.1113], ["Si", 0.5, 0.6667, 0.1113], ["Si", 0.5, 0.1667, 0.1113], ["Si", 0.6667, 0.5, 0.1113], ["Si", 0.8333, 0.8333, 0.1113], ["Si", 0.6667, 1.0, 0.1113], ["Si", 0.8333, 0.3333, 0.1113], ["Si", 0.0, 0.6667, 0.1113], ["Si", 0.0, 0.1667, 0.1113], ["C", 0.1667, 0.6667, 0.1253], ["C", 0.3333, 0.0, 0.1253], ["C", 0.1667, 0.1667, 0.1253], ["C", 0.3333, 0.5, 0.1253], ["C", 0.5, 0.8333, 0.1253], ["C", 0.5, 0.3333, 0.1253], ["C", 0.6667, 0.6667, 0.1253], ["C", 0.8333, 0.0, 0.1253], ["C", 0.6667, 0.1667, 0.1253], ["C", 0.8333, 0.5, 0.1253], ["C", 0.0, 0.8333, 0.1253], ["C", 0.0, 0.3333, 0.1253], ["Si", 0.1667, 0.6667, 0.167], ["Si", 0.3333, 0.0, 0.167], ["Si", 0.1667, 0.1667, 0.167], ["Si", 0.3333, 0.5, 0.167], ["Si", 0.5, 0.8333, 0.167], ["Si", 0.5, 0.3333, 0.167], ["Si", 0.6667, 0.6667, 0.167], ["Si", 0.8333, 0.0, 0.167], ["Si", 0.6667, 0.1667, 0.167], ["Si", 0.8333, 0.5, 0.167], ["Si", 0.0, 0.8333, 0.167], ["Si", 0.0, 0.3333, 0.167], ["C", 1.0, 0.5, 0.1808], ["C", 0.1667, 0.8333, 0.1808], ["C", 0.0, 0.0, 0.1808], ["C", 0.1667, 0.3333, 0.1808], ["C", 0.3333, 0.6667, 0.1808], ["C", 0.3333, 0.1667, 0.1808], ["C", 0.5, 0.5, 0.1808], ["C", 0.6667, 0.8333, 0.1808], ["C", 0.5, 1.0, 0.1808], ["C", 0.6667, 0.3333, 0.1808], ["C", 0.8333, 0.6667, 0.1808], ["C", 0.8333, 0.1667, 0.1808], ["Si", 1.0, 0.5, 0.2227], ["Si", 0.1667, 0.8333, 0.2227], ["Si", 0.0, 0.0, 0.2227], ["Si", 0.1667, 0.3333, 0.2227], ["Si", 0.3333, 0.6667, 0.2227], ["Si", 0.3333, 0.1667, 0.2227], ["Si", 0.5, 0.5, 0.2227], ["Si", 0.6667, 0.8333, 0.2227], ["Si", 0.5, 1.0, 0.2227], ["Si", 0.6667, 0.3333, 0.2227], ["Si", 0.8333, 0.6667, 0.2227], ["Si", 0.8333, 0.1667, 0.2227], ["C", 0.1667, 0.6667, 0.2366], ["C", 0.3333, 0.0, 0.2366], ["C", 0.1667, 0.1667, 0.2366], ["C", 0.3333, 0.5, 0.2366], ["C", 0.5, 0.8333, 0.2366], ["C", 0.5, 0.3333, 0.2366], ["C", 0.6667, 0.6667, 0.2366], ["C", 0.8333, 0.0, 0.2366], ["C", 0.6667, 0.1667, 0.2366], ["C", 0.8333, 0.5, 0.2366], ["C", 0.0, 0.8333, 0.2366], ["C", 0.0, 0.3333, 0.2366], ["H", 0.1667, 0.6667, 0.2602], ["H", 0.3333, 0.0, 0.2602], ["H", 0.1667, 0.1667, 0.2602], ["H", 0.3333, 0.5, 0.2602], ["H", 0.5, 0.8333, 0.2602], ["H", 0.5, 0.3333, 0.2602], ["H", 0.6667, 0.6667, 0.2602], ["H", 0.8333, 0.0, 0.2602], ["H", 0.6667, 0.1667, 0.2602], ["H", 0.8333, 0.5, 0.2602], ["H", 0.0, 0.8333, 0.2602], ["H", 0.0, 0.3333, 0.2602], ["Al", 0.8306, 0.4612, 0.8829], ["O", 0.705, 0.1964, 0.7528], ["Ta", 0.7315, 0.3174, 0.7188], ["Ta", 0.8798, 0.9156, 0.7308], ["O", 0.1848, 0.1631, 0.8533], ["O", 0.9104, 0.6496, 0.8918], ["Al", 0.0005, 0.3555, 0.6611], ["Al", 0.0906, 0.6748, 0.8786], ["Al", 0.0916, 0.8371, 0.8278], ["O", 0.0361, 0.3322, 0.7515], ["O", 0.0076, 0.249, 0.8898], ["O", 0.0491, 0.7205, 0.6929], ["O", 0.3429, 0.6599, 0.6417], ["N", 0.8656, 0.3055, 0.6953], ["O", 0.3039, 0.1697, 0.7625], ["N", 0.9671, 0.9892, 0.9631], ["Ta", 0.5896, 0.1857, 0.8397], ["O", 0.5503, 0.3703, 0.7489], ["O", 0.3428, 0.3203, 0.6999], ["O", 0.4877, 0.4809, 0.9629], ["O", 0.1756, 0.8384, 0.6414], ["O", 0.6633, 0.3225, 0.6419], ["O", 0.1653, 0.3505, 0.6412], ["O", 0.6923, 0.4074, 0.8557], ["O", 0.3166, 0.9694, 0.7438], ["O", 0.3767, 0.4254, 0.7946], ["O", 0.7526, 0.7285, 0.7459], ["N", 0.0939, 0.3114, 0.83], ["Al", 0.821, 0.3252, 0.9485], ["O", 0.9206, 0.4249, 0.802], ["O", 0.9929, 0.9901, 0.6403], ["Ta", 0.8536, 0.9859, 0.6644], ["O", 0.4491, 0.7614, 0.8289], ["Ta", 0.8512, 0.7983, 0.8711], ["O", 0.7316, 0.5048, 0.7039], ["Ta", 0.1823, 0.5277, 0.9388], ["Ta", 0.2588, 0.0619, 0.8828], ["O", 0.2083, 0.8451, 0.7959], ["Al", 0.1924, 0.9805, 0.7734], ["O", 0.1392, 0.4038, 0.6907], ["Ta", 0.972, 0.8425, 0.9412], ["O", 0.6933, 0.5472, 0.7959], ["O", 0.8191, 0.3357, 0.9098], ["Al", 0.4407, 0.3161, 0.7837], ["N", 0.4831, 0.9914, 0.9572], ["Al", 0.4908, 0.6916, 0.8599], ["N", 0.5366, 0.1983, 0.6997], ["O", 0.8405, 0.8405, 0.912], ["O", 0.2376, 0.0223, 0.6935], ["Al", 0.8094, 0.18, 0.8877], ["N", 0.3183, 0.6595, 0.9625], ["O", 0.0812, 0.8979, 0.8652], ["Al", 0.2932, 0.7533, 0.8165], ["Al", 0.7134, 0.5616, 0.8341], ["Al", 0.9624, 0.3731, 0.835], ["N", 0.3743, 0.8392, 0.6939], ["Al", 0.4714, 0.7832, 0.6672], ["O", 0.9611, 0.1024, 0.7009], ["Ta", 0.3545, 0.8206, 0.7356], ["O", 0.9917, 0.474, 0.9631], ["O", 0.0932, 0.9908, 0.8066], ["N", 0.8579, 0.0623, 0.7945], ["O", 0.506, 0.8605, 0.7624], ["O", 0.1545, 0.8491, 0.964], ["Al", 0.5146, 0.1732, 0.6583], ["Ta", 0.7243, 0.5455, 0.7566], ["Ta", 0.0365, 0.4906, 0.7684], ["O", 0.8811, 0.9778, 0.854], ["O", 0.395, 0.0864, 0.8518], ["Ta", 0.1981, 0.3256, 0.8762], ["O", 0.4867, 0.7838, 0.8927], ["O", 0.9, 0.708, 0.8339], ["O", 0.5938, 0.0613, 0.81], ["O", 0.5323, 0.2702, 0.8095], ["O", 0.3366, 0.5063, 0.8542], ["Ta", 0.0027, 0.0974, 0.8233], ["O", 0.137, 0.9692, 0.9187], ["N", 0.6635, 0.8625, 0.6474], ["O", 0.8025, 0.2297, 0.8492], ["O", 0.6102, 0.1008, 0.8816], ["O", 0.8549, 0.6712, 0.9643], ["N", 0.8445, 0.8281, 0.6909], ["O", 0.2064, 0.5764, 0.799], ["O", 0.0473, 0.9429, 0.7484], ["Ta", 0.6869, 0.0377, 0.7757], ["O", 0.757, 0.987, 0.7385], ["Ta", 0.3277, 0.329, 0.942], ["O", 0.2817, 0.4638, 0.9114], ["Al", 0.2723, 0.466, 0.8162], ["O", 0.452, 0.6301, 0.6897], ["N", 0.3586, 0.9764, 0.9051], ["Ta", 0.3336, 0.4521, 0.6731], ["O", 0.6692, 0.8552, 0.964], ["O", 0.8739, 0.1738, 0.6431], ["N", 0.3259, 0.1665, 0.9615], ["O", 0.748, 0.041, 0.9152], ["O", 0.184, 0.6514, 0.7444], ["Al", 0.0029, 0.2771, 0.7148], ["Al", 0.3138, 0.997, 0.9447], ["O", 0.4661, 0.4762, 0.642], ["Ta", 0.8651, 0.663, 0.6811], ["N", 0.8739, 0.5007, 0.7491], ["Al", 0.219, 0.8579, 0.6782], ["O", 0.1878, 0.7552, 0.8464], ["O", 0.6823, 0.3366, 0.9645], ["O", 0.9953, 0.491, 0.6415], ["N", 0.6587, 0.6702, 0.8579], ["O", 0.3615, 0.1698, 0.642], ["N", 0.1708, 0.3395, 0.9615], ["N", 0.3095, 0.2501, 0.9007], ["O", 0.503, 0.011, 0.6428], ["Al", 0.8117, 0.0069, 0.9478], ["O", 0.8333, 0.6571, 0.6409], ["Ta", 0.3604, 0.1655, 0.7186], ["Ta", 0.5182, 0.9499, 0.9133], ["O", 0.9902, 0.4961, 0.8634], ["O", 0.1527, 0.644, 0.9112], ["O", 0.8345, 0.1747, 0.9649]]}, "definitions": "The barrier for holes is the channel's valence edge less the insulator's, and that for electrons is the insulator's conduction edge less the channel's. By our own rule, the glass's valence edge passes over one filled level for every 20 anions, which in oxides usually puts it 0.2 to 0.7 eV under the highest, and with nitrogen can put it further. Its conduction edge passes over up to as many empty levels that are spread over fewer than ten atoms.", "run_times": ["r²SCAN and HSE06 on the channel's crystal (8 atoms): 8 s on 16 vCPUs (Intel Xeon).", "melt, quench and vibrations of the glass with PET-MAD, 6 runs (107 atoms): 2,196 to 2,547 s each on 4 vCPUs (AMD EPYC).", "r²SCAN relaxation of the glass in the DFT code, 6 runs (107 atoms): 166 to 390 s each on 16 vCPUs (AMD EPYC, Intel Xeon).", "levels of the glass in the DFT code, once with HSE06 and twice with dielectric-dependent PBE0, 6 runs (107 atoms): 155 to 775 s each on 16 vCPUs (AMD EPYC, Intel Xeon).", "melt and quench of the insulator on the channel with PET-MAD, 10 runs (286 atoms): 1,105 to 1,803 s each on 16 vCPUs (AMD EPYC).", "r²SCAN relaxation of the stack in the DFT code, 10 runs (382 atoms): 246 to 665 s each on 16 vCPUs (Intel Xeon)."]}